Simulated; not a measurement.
{"formula": "TbRu3B2", "space_group": "P6/mmm", "property": "relaxed structure and formation energy", "method": {"name": "r²SCAN", "program": "our DFT code", "known_error": "On compounds of trivalent lanthanides with 4f in the core in our tests, it missed measured volumes by 1.5% and five formation enthalpies by 0.1 eV per atom on average. Its competing phases and elements may have used one too. Put on one zero, their energies agreed within 0.13 meV per atom in nine of ten, but about one magnetic run in fifty ended in another state."}, "notes": ["A learned potential took the relaxation's first steps, and DFT finished it. No distortion of lower symmetry was looked for, except any that an order of spins or orbitals brings, so the crystal may be unstable against one.", "The hull is built from a list of measured and predicted phases of these elements, in the same method. Most of those were relaxed by a learned potential and then loosely by DFT, which in a few left the potential's cell as it was.", "The states at the Fermi level are averaged over about 0.1 eV.", "The formation energy is relative to hcp Tb (taken without spin, though weak 5d moments would lower it by about 20 meV per atom), hcp Ru and α-rhombohedral B.", "Our list of phases has no other structure of this formula, so none was compared.", "Tb is calculated as trivalent, with its 4f electrons held in the core, so their moment and levels are left out. Its PAW file is pslibrary's, regenerated with an added f projector that was set by agreement with VASP.", "Holding 4f in the core leaves false steps in formation energy from one lanthanide to the next. The energy above the hull mostly cancels these steps. A frozen 4f shell overstates the lanthanides' contraction. In our r²SCAN tests against measured cells, insulators' volumes were typically 2% too large with Pr or Nd and 1 to 2% too small with Dy to Tm, against 0.5% too large with Y, La or Lu."], "structure": {"cell": {"a": 5.478, "c": 3.018}, "sites": [["Tb", "1a", 0, 0, 0], ["Ru", "3g", 0.5, 0, 0.5], ["B", "2c", "1/3", "2/3", 0]], "relaxed_in": "r²SCAN", "before_relaxation": {"source": "a measured one from the Crystallography Open Database", "space_group": "P6/mmm", "cell": {"a": 5.495, "c": 3.01}, "sites": [["Tb", "1a", 0, 0, 0], ["Ru", "3g", 0.5, 0, 0.5], ["B", "2c", "1/3", "2/3", 0]]}}, "values": {"formation_energy_eV_per_atom": -0.518, "energy_above_hull_meV_per_atom": 3, "band_gap_eV": 0.0, "states_at_fermi_level_per_eV_per_atom": 0.59, "unenhanced_sommerfeld_coefficient_mJ_per_K2_per_mol_of_atoms": 1.4, "density_g_per_cm3": 10.24, "volume_Å3_per_atom": 13.07, "magnetic_order_without_4f_moments": "none", "dimensions_of_bonding": 3, "is_polar": false, "nearest_neighbours_Å": {"Ru–B": 2.19, "Tb–Tb": 3.02}, "neighbours": {"Tb": "2 Tb at 3.02 Å, 12 Ru at 3.13 Å and 6 B at 3.16 Å", "Ru": "4 B at 2.19 Å, 6 Ru (4 at 2.74 and 2 at 3.02 Å) and 4 Tb at 3.13 Å", "B": "6 Ru at 2.19 Å and 3 Tb at 3.16 Å"}, "lowest_mixture_of_other_formulas": [{"formula": "TbRu2B2", "space_group": "Fddd", "share_of_atoms": 0.833, "formation_energy_eV_per_atom": -0.625, "structure_is_by_analogy": true}, {"formula": "Ru", "share_of_atoms": 0.167}], "energy_above_that_mixture_meV_per_atom": 3}, "measured": ["Measured at an unlisted temperature: a = 5.495 Å and c = 3.010 Å (Ku et al., Solid State Communications, 1980; COD 1510821). The relaxed volume is 0.3% smaller.", "Measured: volume 13.12 Å³/atom (diffraction)."], "notes_on_the_results": {"notes": ["The relaxed crystal is itself among the listed phases, one from the Materials Project, and the Materials Project or the COD lists a sample in its space group.", "No lower state came from starting with parallel or opposed spins."]}, "run_times": {"relaxation_and_ground_state": ["Our DFT code, r²SCAN single point, 9 runs: from 6 s (6 atoms, 588 k-points, light settings) to 15 s (12 atoms, 294 k-points, spin-polarised, light settings) on 4 vCPUs (AMD EPYC), summing to 84 s.", "Our DFT code, r²SCAN single point, 3 runs (12 atoms, spin-polarised, light settings): from 9 s (294 k-points) to 16 s (288 k-points) on 16 vCPUs (AMD EPYC), summing to 37 s.", "Our DFT code, r²SCAN relaxation, 2 runs (6 atoms, 5 steps): 13 s (588 k-points) and 17 s (1,296 k-points) on 4 vCPUs (AMD EPYC).", "Our DFT code, r²SCAN single point with band energies (6 atoms, 637 k-points, bands at 228 k-points): 10 s on 4 vCPUs (AMD EPYC).", "Together these used 18 vCPU-minutes."]}}